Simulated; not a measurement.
{"formula": "Sc4S3", "space_group": "Cmmm", "property": "relaxed structure and formation energy", "method": {"name": "r²SCAN", "program": "dft", "known_error": "On compounds other than oxides and halides in our tests, it missed measured formation enthalpies by 0.06 eV per atom and volumes by 1.6% on average. Its competing phases and elements may have used any of our builds. Put on one zero, their energies agreed within 0.13 meV per atom in nine of ten, but about one magnetic run in fifty ended in another state."}, "notes": ["A learned potential took the relaxation's first steps, and DFT finished it. No distortion of lower symmetry was looked for, except any that an order of spins or orbitals brings, so the crystal may be unstable against one.", "The hull is built from a list of measured and predicted phases of these elements, in the same method. Most of those were relaxed by a learned potential and then loosely by DFT, which in a few left the potential's cell as it was.", "In our tests the cohesive energies of 22 transition metals missed by 0.4 eV per atom on average, and a compound carries its elements' errors in proportion.", "The states at the Fermi level are averaged over about 0.1 eV.", "A label such as Sc1 counts that element's sites, in the structure's order.", "The formation energy is relative to hcp Sc (ferromagnetic in r²SCAN, unlike the real metal; the moments lower that metal by about 40 meV per Sc atom) and orthorhombic S₈.", "Our list of phases has no other structure of this formula, so none was compared."], "values": {"formation_energy_eV_per_atom": -1.81, "energy_above_hull_meV_per_atom": 10, "cohesive_energy_eV_per_atom": 5.38, "band_gap_eV": 0.0, "states_at_fermi_level_per_eV_per_atom": 0.47, "unenhanced_sommerfeld_coefficient_mJ_per_K2_per_mol_of_atoms": 1.11, "density_g_per_cm3": 3.42, "volume_Å3_per_atom": 19.15, "magnetic_order": "none", "dimensions_of_bonding": 3, "is_polar": false, "nearest_neighbours_Å": {"Sc–S": 2.55}, "neighbours": {"Sc1": "4 S (2 at 2.55 and 2 at 2.57 Å) and 12 Sc (9 at 3.61, 1 at 3.62 and 2 at 3.64 Å)", "Sc2": "5 S (1 at 2.55 and 4 at 2.56 Å) and 12 Sc (8 at 3.61, 2 at 3.62 and 2 at 3.64 Å)", "S1": "6 Sc (2 at 2.55 and 4 at 2.57 Å)", "S2": "6 Sc (2 at 2.55 and 4 at 2.56 Å)"}, "lowest_mixture_of_other_formulas": [{"formula": "ScS", "space_group": "P6_3/mmc", "share_of_atoms": 0.857, "formation_energy_eV_per_atom": -2.123, "structure_is_by_analogy": true}, {"formula": "Sc", "share_of_atoms": 0.143}], "energy_above_that_mixture_meV_per_atom": 10}, "structure": {"cell": {"a": 7.232, "b": 10.189, "c": 3.638}, "sites": [["Sc", "4g", 0.2498, 0, 0], ["Sc", "4j", 0, 0.2501, 0.5], ["S", "2c", 0.5, 0, 0.5], ["S", "4e", 0.25, 0.25, 0]], "relaxed_in": "r²SCAN", "before_relaxation": {"source": "a calculated one from the Alexandria database", "space_group": "Cmmm", "cell": {"a": 7.238, "b": 10.225, "c": 3.643}, "sites": [["Sc", "4g", 0.2495, 0, 0], ["Sc", "4j", 0, 0.2519, 0.5], ["S", "2c", 0.5, 0, 0.5], ["S", "4e", 0.25, 0.25, 0]]}}, "notes_on_the_results": {"notes": ["Through its 4 S, Sc1 shares edges with 5 Sc, and corners with 10 Sc (Sc–S–Sc 90 to 180°). Through its 5 S, Sc2 shares edges with 8 Sc, and corners with 9 Sc (Sc–S–Sc 90 to 180°).", "The relaxed crystal is itself among the listed phases, one from Alexandria.", "No lower state came from starting with parallel spins."]}, "run_times": {"relaxation_and_ground_state": ["The learned potential PET-MAD, first guess at the structure, which DFT may not use (7 atoms): 9 s on 4 vCPUs (Intel Xeon).", "r²SCAN single point, 5 runs (7 atoms): from 5 s (240 k-points, light settings) to 12 s (240 k-points, spin-polarised, light settings) on 4 vCPUs, summing to 44 s.", "r²SCAN relaxation (7 atoms, 250 k-points, 5 steps): 10 s on 4 vCPUs (Intel Xeon 6975P-C).", "r²SCAN single point with band energies (7 atoms, 336 k-points, bands at 272 k-points): 12 s on 4 vCPUs (AMD EPYC 9R45).", "Together these used 5.0 vCPU-minutes."]}}